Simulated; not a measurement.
{"material": "amorphous CaMgO₂ on GaN", "family": "amorphous insulators on GaN and silicon carbide", "design": {"channel": "GaN", "host": "Ca", "guest": "Mg", "share": 0.5, "nitrogen": 0}, "what": "one periodic stack of amorphous CaMgO₂ and GaN(0001), with two interfaces", "formula": "Ca32Ga120Mg32H18N120O73", "method": "Quenched from the melt with the learned potential PET-MAD, and partly relaxed in r²SCAN with the channel's inner planes held. The barriers use this stack's line-up, HSE06 edges for the channel, and dielectric-dependent PBE0 edges for the vibrating glass. The channel is two mirrored halves, whose backs are capped with hydrogen and face each other across a gap.", "check_against_measurements": {"summary": "Barriers for holes were compared with 18 photoemission values from three groups, mostly of simple oxides on GaN. A change of insulator within one group's values was 0.63 eV off, against 1.03 eV for predicting no change, but among the metal oxides alone it was hardly better than predicting no change. Barriers for electrons failed the same check (1.6 eV off, no better than no change), and oxynitrides, the interface's own dipole and the other properties are unchecked.", "properties": {"barrier for holes": {"bar": "missed, with an error in a change of 0.63 eV, where 0.5 was allowed and predicting no change gives 1.03", "least_change_taken_as_resolved": "0.65 eV"}}, "failed": {"barrier for electrons": "an error in a change of 1.63 eV, against a bar of 0.50 and 1.60 for predicting no change"}}, "known_limit": "Against 12 measured cases on GaN and SiC, ten of this method's conduction edges were within about 0.8 eV, as often high as low. MgO's was about 3 eV too low, and that of an oxide of Al and Ti 1.5 eV too high. So a change in the barrier for electrons between insulators was no better than predicting none.", "caveats": ["By our own rule, a cell is partly crystallised if its cations' strongest Bragg peak is over half a perfect crystal's. Glassy ones have 0.15 to 0.4 of it, and some lie between.", "The hybrid's gaps of these glasses can miss those of real films by about 2 eV either way. Silica's is 9.9 eV against a measured 8.9 (Afanas'ev and Stesmans, 2000), and MgO's barriers on GaN are 2.3 eV for holes and 0.1 for electrons, against a measured 1.2 and 2.8 (Supardan and colleagues, 2019)."], "against_photoemission": "This very pair wasn't compared. In the check's MgO on GaN, the insulator's conduction edge over the channel's valence edge is 2.91 eV below one group's measured value, and the barrier for holes is 1.12 eV above one group's measured value. This design may miss by another amount.", "quench_ps": 13.8, "partly_crystallised": false, "strongest_bragg_peak_of_the_cations": 0.201, "barriers_ev": {"electrons": 2.083, "holes": 0.039}, "r2scan_gap_at_one_k_point_ev": 1.133, "largest_force_left_ev_angstrom": 0.126, "structure_from_learned_potential": {"lattice_angstrom": [[9.567, 5.524, 0.0], [-9.567, 5.524, 0.0], [0.0, 0.0, 49.795]], "sites_fractional": [["Ga", 0.0032, 0.4989, 0.5644], ["Ga", 0.1833, 0.8299, 0.5606], ["Ga", 0.0081, 0.0027, 0.5665], ["Ga", 0.1791, 0.3419, 0.5632], ["Ga", 0.3344, 0.6835, 0.5597], ["Ga", 0.3374, 0.1658, 0.5648], ["Ga", 0.5162, 0.5029, 0.5639], ["Ga", 0.6652, 0.8255, 0.5646], ["Ga", 0.5057, 0.0014, 0.5553], ["Ga", 0.6723, 0.3344, 0.5656], ["Ga", 0.8451, 0.6735, 0.5679], ["Ga", 0.8438, 0.168, 0.5649], ["N", 0.1618, 0.6587, 0.5472], ["N", 0.3395, 0.0032, 0.5485], ["N", 0.1717, 0.1678, 0.5515], ["N", 0.3478, 0.5155, 0.5519], ["N", 0.5091, 0.8365, 0.5486], ["N", 0.5039, 0.3307, 0.551], ["N", 0.6804, 0.6703, 0.5509], ["N", 0.8369, 0.996, 0.5523], ["N", 0.676, 0.1688, 0.5512], ["N", 0.8367, 0.5034, 0.5523], ["N", 0.0139, 0.8379, 0.5532], ["N", 0.0057, 0.334, 0.551], ["Ga", 0.1648, 0.6647, 0.5093], ["Ga", 0.3323, 0.0011, 0.5096], ["Ga", 0.1667, 0.1659, 0.512], ["Ga", 0.3356, 0.5015, 0.5117], ["Ga", 0.5018, 0.8322, 0.5094], ["Ga", 0.5005, 0.3326, 0.5119], ["Ga", 0.6691, 0.6671, 0.5119], ["Ga", 0.834, 0.9994, 0.5125], ["Ga", 0.6708, 0.1702, 0.5109], ["Ga", 0.834, 0.5016, 0.5126], ["Ga", 0.0001, 0.8335, 0.5124], ["Ga", 0.0009, 0.334, 0.5117], ["N", 0.0, 0.5, 0.4985], ["N", 0.1667, 0.8333, 0.4985], ["N", 0.0, 0.0, 0.4985], ["N", 0.1667, 0.3333, 0.4985], ["N", 0.3333, 0.6667, 0.4985], ["N", 0.3333, 0.1667, 0.4985], ["N", 0.5, 0.5, 0.4985], ["N", 0.6667, 0.8333, 0.4985], ["N", 0.5, 0.0, 0.4985], ["N", 0.6667, 0.3333, 0.4985], ["N", 0.8333, 0.6667, 0.4985], ["N", 0.8333, 0.1667, 0.4985], ["Ga", 0.0, 0.5, 0.4591], ["Ga", 0.1667, 0.8333, 0.4591], ["Ga", 0.0, 0.0, 0.4591], ["Ga", 0.1667, 0.3333, 0.4591], ["Ga", 0.3333, 0.6667, 0.4591], ["Ga", 0.3333, 0.1667, 0.4591], ["Ga", 0.5, 0.5, 0.4591], ["Ga", 0.6667, 0.8333, 0.4591], ["Ga", 0.5, 0.0, 0.4591], ["Ga", 0.6667, 0.3333, 0.4591], ["Ga", 0.8333, 0.6667, 0.4591], ["Ga", 0.8333, 0.1667, 0.4591], ["N", 0.1667, 0.6667, 0.4463], ["N", 0.3333, 1.0, 0.4463], ["N", 0.1667, 0.1667, 0.4463], ["N", 0.3333, 0.5, 0.4463], ["N", 0.5, 0.8333, 0.4463], ["N", 0.5, 0.3333, 0.4463], ["N", 0.6667, 0.6667, 0.4463], ["N", 0.8333, 1.0, 0.4463], ["N", 0.6667, 0.1667, 0.4463], ["N", 0.8333, 0.5, 0.4463], ["N", 0.0, 0.8333, 0.4463], ["N", 1.0, 0.3333, 0.4463], ["Ga", 0.1667, 0.6667, 0.407], ["Ga", 0.3333, 1.0, 0.407], ["Ga", 0.1667, 0.1667, 0.407], ["Ga", 0.3333, 0.5, 0.407], ["Ga", 0.5, 0.8333, 0.407], ["Ga", 0.5, 0.3333, 0.407], ["Ga", 0.6667, 0.6667, 0.407], ["Ga", 0.8333, 1.0, 0.407], ["Ga", 0.6667, 0.1667, 0.407], ["Ga", 0.8333, 0.5, 0.407], ["Ga", 0.0, 0.8333, 0.407], ["Ga", 1.0, 0.3333, 0.407], ["N", 0.0, 0.5, 0.3941], ["N", 0.1667, 0.8333, 0.3941], ["N", 0.0, 0.0, 0.3941], ["N", 0.1667, 0.3333, 0.3941], ["N", 0.3333, 0.6667, 0.3941], ["N", 0.3333, 0.1667, 0.3941], ["N", 0.5, 0.5, 0.3941], ["N", 0.6667, 0.8333, 0.3941], ["N", 0.5, 0.0, 0.3941], ["N", 0.6667, 0.3333, 0.3941], ["N", 0.8333, 0.6667, 0.3941], ["N", 0.8333, 0.1667, 0.3941], ["Ga", 0.0, 0.5, 0.3548], ["Ga", 0.1667, 0.8333, 0.3548], ["Ga", 0.0, 0.0, 0.3548], ["Ga", 0.1667, 0.3333, 0.3548], ["Ga", 0.3333, 0.6667, 0.3548], ["Ga", 0.3333, 0.1667, 0.3548], ["Ga", 0.5, 0.5, 0.3548], ["Ga", 0.6667, 0.8333, 0.3548], ["Ga", 0.5, 0.0, 0.3548], ["Ga", 0.6667, 0.3333, 0.3548], ["Ga", 0.8333, 0.6667, 0.3548], ["Ga", 0.8333, 0.1667, 0.3548], ["N", 0.1667, 0.6667, 0.342], ["N", 0.3333, 1.0, 0.342], ["N", 0.1667, 0.1667, 0.342], ["N", 0.3333, 0.5, 0.342], ["N", 0.5, 0.8333, 0.342], ["N", 0.5, 0.3333, 0.342], ["N", 0.6667, 0.6667, 0.342], ["N", 0.8333, 1.0, 0.342], ["N", 0.6667, 0.1667, 0.342], ["N", 0.8333, 0.5, 0.342], ["N", 0.0, 0.8333, 0.342], ["N", 1.0, 0.3333, 0.342], ["H", 0.3333, 1.0, 0.3215], ["H", 0.1667, 0.1667, 0.3215], ["H", 0.3333, 0.5, 0.3215], ["H", 0.5, 0.8333, 0.3215], ["H", 0.6667, 0.6667, 0.3215], ["H", 0.6667, 0.1667, 0.3215], ["H", 0.8333, 0.5, 0.3215], ["H", 0.0, 0.8333, 0.3215], ["H", 1.0, 0.3333, 0.3215], ["Ga", 0.0057, 0.5017, 0.9971], ["Ga", 0.1676, 0.8428, 0.999], ["Ga", 0.9987, 0.9985, 0.0089], ["Ga", 0.1612, 0.3263, 0.9979], ["Ga", 0.3285, 0.6639, 0.0096], ["Ga", 0.3365, 0.1659, 0.9969], ["Ga", 0.4995, 0.5102, 0.996], ["Ga", 0.6687, 0.8352, 0.9983], ["Ga", 0.4915, 0.9906, 0.0007], ["Ga", 0.6658, 0.3334, 0.006], ["Ga", 0.8313, 0.6639, 0.9983], ["Ga", 0.8328, 0.1701, 0.9985], ["N", 0.1642, 0.6724, 0.013], ["N", 0.3342, 0.004, 0.0136], ["N", 0.1702, 0.1655, 0.0129], ["N", 0.3275, 0.4939, 0.0126], ["N", 0.5012, 0.8292, 0.0144], ["N", 0.4995, 0.34, 0.011], ["N", 0.6661, 0.6681, 0.012], ["N", 0.8318, 0.0028, 0.013], ["N", 0.6614, 0.1623, 0.0127], ["N", 0.8371, 0.4986, 0.0123], ["N", 0.9958, 0.8293, 0.014], ["N", 0.9999, 0.3337, 0.0124], ["Ga", 0.1633, 0.6674, 0.0528], ["Ga", 0.3332, 0.001, 0.052], ["Ga", 0.1698, 0.169, 0.0526], ["Ga", 0.333, 0.4964, 0.0526], ["Ga", 0.5026, 0.835, 0.0534], ["Ga", 0.4982, 0.3343, 0.0516], ["Ga", 0.6663, 0.6665, 0.0511], ["Ga", 0.8308, 0.0002, 0.0529], ["Ga", 0.6663, 0.1651, 0.0525], ["Ga", 0.8356, 0.5013, 0.0522], ["Ga", 0.9994, 0.8305, 0.0531], ["Ga", 0.0003, 0.3338, 0.0513], ["N", 0.0, 0.5, 0.065], ["N", 0.1667, 0.8333, 0.065], ["N", 0.0, 0.0, 0.065], ["N", 0.1667, 0.3333, 0.065], ["N", 0.3333, 0.6667, 0.065], ["N", 0.3333, 0.1667, 0.065], ["N", 0.5, 0.5, 0.065], ["N", 0.6667, 0.8333, 0.065], ["N", 0.5, 0.0, 0.065], ["N", 0.6667, 0.3333, 0.065], ["N", 0.8333, 0.6667, 0.065], ["N", 0.8333, 0.1667, 0.065], ["Ga", 0.0, 0.5, 0.1043], ["Ga", 0.1667, 0.8333, 0.1043], ["Ga", 0.0, 0.0, 0.1043], ["Ga", 0.1667, 0.3333, 0.1043], ["Ga", 0.3333, 0.6667, 0.1043], ["Ga", 0.3333, 0.1667, 0.1043], ["Ga", 0.5, 0.5, 0.1043], ["Ga", 0.6667, 0.8333, 0.1043], ["Ga", 0.5, 0.0, 0.1043], ["Ga", 0.6667, 0.3333, 0.1043], ["Ga", 0.8333, 0.6667, 0.1043], ["Ga", 0.8333, 0.1667, 0.1043], ["N", 0.1667, 0.6667, 0.1172], ["N", 0.3333, 1.0, 0.1172], ["N", 0.1667, 0.1667, 0.1172], ["N", 0.3333, 0.5, 0.1172], ["N", 0.5, 0.8333, 0.1172], ["N", 0.5, 0.3333, 0.1172], ["N", 0.6667, 0.6667, 0.1172], ["N", 0.8333, 1.0, 0.1172], ["N", 0.6667, 0.1667, 0.1172], ["N", 0.8333, 0.5, 0.1172], ["N", 0.0, 0.8333, 0.1172], ["N", 1.0, 0.3333, 0.1172], ["Ga", 0.1667, 0.6667, 0.1565], ["Ga", 0.3333, 1.0, 0.1565], ["Ga", 0.1667, 0.1667, 0.1565], ["Ga", 0.3333, 0.5, 0.1565], ["Ga", 0.5, 0.8333, 0.1565], ["Ga", 0.5, 0.3333, 0.1565], ["Ga", 0.6667, 0.6667, 0.1565], ["Ga", 0.8333, 1.0, 0.1565], ["Ga", 0.6667, 0.1667, 0.1565], ["Ga", 0.8333, 0.5, 0.1565], ["Ga", 0.0, 0.8333, 0.1565], ["Ga", 1.0, 0.3333, 0.1565], ["N", 0.0, 0.5, 0.1693], ["N", 0.1667, 0.8333, 0.1693], ["N", 0.0, 0.0, 0.1693], ["N", 0.1667, 0.3333, 0.1693], ["N", 0.3333, 0.6667, 0.1693], ["N", 0.3333, 0.1667, 0.1693], ["N", 0.5, 0.5, 0.1693], ["N", 0.6667, 0.8333, 0.1693], ["N", 0.5, 0.0, 0.1693], ["N", 0.6667, 0.3333, 0.1693], ["N", 0.8333, 0.6667, 0.1693], ["N", 0.8333, 0.1667, 0.1693], ["Ga", 0.0, 0.5, 0.2086], ["Ga", 0.1667, 0.8333, 0.2086], ["Ga", 0.0, 0.0, 0.2086], ["Ga", 0.1667, 0.3333, 0.2086], ["Ga", 0.3333, 0.6667, 0.2086], ["Ga", 0.3333, 0.1667, 0.2086], ["Ga", 0.5, 0.5, 0.2086], ["Ga", 0.6667, 0.8333, 0.2086], ["Ga", 0.5, 0.0, 0.2086], ["Ga", 0.6667, 0.3333, 0.2086], ["Ga", 0.8333, 0.6667, 0.2086], ["Ga", 0.8333, 0.1667, 0.2086], ["N", 0.1667, 0.6667, 0.2215], ["N", 0.3333, 1.0, 0.2215], ["N", 0.1667, 0.1667, 0.2215], ["N", 0.3333, 0.5, 0.2215], ["N", 0.5, 0.8333, 0.2215], ["N", 0.5, 0.3333, 0.2215], ["N", 0.6667, 0.6667, 0.2215], ["N", 0.8333, 1.0, 0.2215], ["N", 0.6667, 0.1667, 0.2215], ["N", 0.8333, 0.5, 0.2215], ["N", 0.0, 0.8333, 0.2215], ["N", 1.0, 0.3333, 0.2215], ["H", 0.3333, 1.0, 0.242], ["H", 0.1667, 0.1667, 0.242], ["H", 0.3333, 0.5, 0.242], ["H", 0.5, 0.8333, 0.242], ["H", 0.6667, 0.6667, 0.242], ["H", 0.6667, 0.1667, 0.242], ["H", 0.8333, 0.5, 0.242], ["H", 0.0, 0.8333, 0.242], ["H", 1.0, 0.3333, 0.242], ["Ca", 0.0271, 0.6939, 0.9369], ["Ca", 0.2011, 0.761, 0.6744], ["O", 0.927, 0.5477, 0.8982], ["Mg", 0.1803, 0.6874, 0.6172], ["O", 0.3122, 0.9803, 0.6919], ["Mg", 0.8567, 0.684, 0.8895], ["Ca", 0.3412, 0.9239, 0.8143], ["Ca", 0.083, 0.0199, 0.9441], ["O", 0.8441, 0.5085, 0.8058], ["Ca", 0.4241, 0.7224, 0.9488], ["Ca", 0.5113, 0.8354, 0.6563], ["O", 0.0644, 0.9584, 0.666], ["Ca", 0.6066, 0.3487, 0.7992], ["Ca", 0.3791, 0.5504, 0.6147], ["O", 0.9105, 0.9422, 0.7159], ["O", 0.6991, 0.328, 0.6584], ["O", 0.7129, 0.9775, 0.8273], ["O", 0.995, 0.008, 0.6049], ["O", 0.4112, 0.3359, 0.7744], ["Mg", 0.722, 0.8518, 0.7995], ["O", 0.2392, 0.0284, 0.8412], ["O", 0.2084, 0.3549, 0.5989], ["Mg", 0.4684, 0.6228, 0.89], ["Ca", 0.6811, 0.6659, 0.6326], ["Ca", 0.6317, 0.5702, 0.8486], ["O", 0.3983, 0.5966, 0.7528], ["O", 0.6085, 0.6431, 0.7137], ["O", 0.632, 0.807, 0.6013], ["Ca", 0.9877, 0.9992, 0.7605], ["O", 0.5435, 0.504, 0.6], ["Mg", 0.6545, 0.1072, 0.8395], ["Ca", 0.1589, 0.9725, 0.8859], ["O", 0.3859, 0.9054, 0.7587], ["Mg", 0.4484, 0.7746, 0.7682], ["Mg", 0.6821, 0.2854, 0.7285], ["O", 0.3764, 0.2361, 0.6633], ["O", 0.9745, 0.3079, 0.9077], ["O", 0.665, 0.858, 0.9621], ["Mg", 0.8744, 0.4909, 0.765], ["Ca", 0.3338, 0.3415, 0.9353], ["Mg", 0.4717, 0.1767, 0.848], ["Ca", 0.679, 0.8896, 0.72], ["O", 0.4644, 0.5171, 0.6529], ["O", 0.4823, 0.3502, 0.837], ["O", 0.0226, 0.5374, 0.6649], ["O", 0.2365, 0.46, 0.6961], ["Ca", 0.2716, 0.2492, 0.8158], ["Ca", 0.8564, 0.5072, 0.6256], ["Mg", 0.9996, 0.3256, 0.9464], ["O", 0.272, 0.8965, 0.9113], ["Mg", 0.3688, 0.206, 0.745], ["O", 0.9195, 0.8962, 0.8043], ["Ca", 0.7116, 0.1747, 0.6314], ["O", 0.8493, 0.6634, 0.7586], ["Mg", 0.8522, 0.6873, 0.7978], ["O", 0.5029, 0.7893, 0.9101], ["Ca", 0.5749, 0.4657, 0.6856], ["O", 0.6951, 0.2724, 0.8598], ["O", 0.1831, 0.1558, 0.9102], ["Mg", 0.4535, 0.9312, 0.8965], ["O", 0.2657, 0.472, 0.8952], ["O", 0.1164, 0.7825, 0.8029], ["Mg", 0.1485, 0.4706, 0.6607], ["Mg", 0.4183, 0.936, 0.7197], ["O", 0.6632, 0.8926, 0.7651], ["Mg", 0.4103, 0.6101, 0.7125], ["Mg", 0.3696, 0.015, 0.9426], ["O", 0.4778, 0.9646, 0.8576], ["O", 0.0971, 0.2735, 0.6536], ["O", 0.8362, 0.6577, 0.9628], ["Ca", 0.9474, 0.0616, 0.6763], ["O", 0.4639, 0.6337, 0.8509], ["O", 0.3099, 0.8069, 0.5881], ["O", 0.6853, 0.321, 0.6018], ["Ca", 0.074, 0.5347, 0.7182], ["O", 0.7124, 0.3006, 0.7657], ["Mg", 0.0512, 0.8703, 0.8283], ["O", 0.846, 0.4564, 0.7175], ["Mg", 0.0171, 0.8695, 0.6282], ["O", 0.1638, 0.8809, 0.9641], ["Ca", 0.5816, 0.556, 0.7564], ["O", 0.0462, 0.5126, 0.9616], ["Ca", 0.8859, 0.4972, 0.8492], ["Ca", 0.4976, 0.3136, 0.6241], ["Ca", 0.9545, 0.1134, 0.8233], ["Ca", 0.1282, 0.5827, 0.8076], ["Mg", 0.8433, 0.4754, 0.6796], ["Ca", 0.143, 0.8029, 0.7581], ["Mg", 0.2359, 0.4576, 0.8507], ["O", 0.3467, 0.1257, 0.6001], ["Mg", 0.055, 0.2111, 0.6168], ["Mg", 0.6508, 0.024, 0.9462], ["O", 0.5715, 0.0971, 0.92], ["O", 0.191, 0.0311, 0.7432], ["Mg", 0.362, 0.9687, 0.6127], ["O", 0.6466, 0.6087, 0.8945], ["O", 0.8614, 0.1608, 0.6019], ["O", 0.5381, 0.1289, 0.8118], ["O", 0.479, 0.544, 0.9607], ["Ca", 0.8509, 0.7029, 0.7132], ["O", 0.9533, 0.8368, 0.9154], ["O", 0.4913, 0.0213, 0.642], ["Mg", 0.4429, 0.598, 0.8105], ["O", 0.6185, 0.0871, 0.7189], ["Mg", 0.1282, 0.9495, 0.7069], ["O", 0.0637, 0.1871, 0.785], ["O", 0.4394, 0.7921, 0.7002], ["O", 0.3454, 0.1695, 0.9605], ["Mg", 0.7995, 0.9689, 0.6138], ["Mg", 0.2592, 0.0378, 0.6576], ["Ca", 0.7566, 0.2937, 0.9027], ["O", 0.4177, 0.764, 0.807], ["O", 0.1418, 0.2861, 0.9622], ["Mg", 0.1136, 0.2618, 0.8908], ["Mg", 0.0815, 0.4987, 0.8914], ["O", 0.8211, 0.179, 0.9624], ["O", 0.0312, 0.5301, 0.6002], ["O", 0.0842, 0.7492, 0.7135], ["O", 0.6386, 0.6449, 0.8027], ["O", 0.2918, 0.6528, 0.6424], ["O", 0.8694, 0.702, 0.6055], ["O", 0.097, 0.5207, 0.8523], ["O", 0.0771, 0.5366, 0.7626], ["O", 0.4649, 0.9407, 0.9657], ["Mg", 0.289, 0.3485, 0.6687], ["Ca", 0.7131, 0.7145, 0.9357], ["Mg", 0.5202, 0.8281, 0.8417], ["Ca", 0.6195, 0.0761, 0.7718], ["O", 0.2538, 0.4555, 0.8107], ["Ca", 0.2051, 0.3989, 0.7676], ["O", 0.7511, 0.9616, 0.6514], ["O", 0.8984, 0.7191, 0.8514], ["O", 0.7878, 0.6103, 0.6661], ["Ca", 0.5232, 0.1593, 0.6822], ["O", 0.1215, 0.2449, 0.8522], ["O", 0.1864, 0.857, 0.6327], ["O", 0.517, 0.2987, 0.7184]]}, "structure_after_r2scan": {"lattice_angstrom": [[9.567, 5.524, 0.0], [-9.567, 5.524, 0.0], [0.0, 0.0, 49.795]], "sites_fractional": [["Ga", 0.9982, 0.4984, 0.5632], ["Ga", 0.1788, 0.8272, 0.5615], ["Ga", 0.0038, 0.0015, 0.5668], ["Ga", 0.1739, 0.3401, 0.5635], ["Ga", 0.3292, 0.6835, 0.5606], ["Ga", 0.3336, 0.1633, 0.5647], ["Ga", 0.5109, 0.5023, 0.5644], ["Ga", 0.6595, 0.8241, 0.5638], ["Ga", 0.5012, 0.0006, 0.5562], ["Ga", 0.666, 0.3333, 0.5646], ["Ga", 0.8397, 0.6741, 0.5675], ["Ga", 0.8385, 0.1659, 0.565], ["N", 0.1586, 0.6586, 0.5469], ["N", 0.3347, 0.0002, 0.5486], ["N", 0.1681, 0.167, 0.5516], ["N", 0.3424, 0.5145, 0.5522], ["N", 0.5029, 0.8355, 0.5485], ["N", 0.4983, 0.3302, 0.5507], ["N", 0.6749, 0.6686, 0.5506], ["N", 0.8334, 0.9951, 0.5521], ["N", 0.6719, 0.1672, 0.5509], ["N", 0.8314, 0.5032, 0.5516], ["N", 0.0109, 0.8374, 0.5532], ["N", 0.001, 0.332, 0.5508], ["Ga", 0.1649, 0.6651, 0.5094], ["Ga", 0.332, 0.0007, 0.51], ["Ga", 0.1663, 0.1659, 0.5123], ["Ga", 0.335, 0.5018, 0.5122], ["Ga", 0.5011, 0.8324, 0.5097], ["Ga", 0.4997, 0.3328, 0.5119], ["Ga", 0.6685, 0.6665, 0.5119], ["Ga", 0.8338, 0.9993, 0.5126], ["Ga", 0.6699, 0.1693, 0.5111], ["Ga", 0.8331, 0.5017, 0.5125], ["Ga", 0.0003, 0.8336, 0.5128], ["Ga", 0.0003, 0.3335, 0.5119], ["N", 0.0, 0.5, 0.4985], ["N", 0.1667, 0.8333, 0.4985], ["N", 0.0, 0.0, 0.4985], ["N", 0.1667, 0.3333, 0.4985], ["N", 0.3333, 0.6667, 0.4985], ["N", 0.3333, 0.1667, 0.4985], ["N", 0.5, 0.5, 0.4985], ["N", 0.6667, 0.8333, 0.4985], ["N", 0.5, 0.0, 0.4985], ["N", 0.6667, 0.3333, 0.4985], ["N", 0.8333, 0.6667, 0.4985], ["N", 0.8333, 0.1667, 0.4985], ["Ga", 0.0, 0.5, 0.4591], ["Ga", 0.1667, 0.8333, 0.4591], ["Ga", 0.0, 0.0, 0.4591], ["Ga", 0.1667, 0.3333, 0.4591], ["Ga", 0.3333, 0.6667, 0.4591], ["Ga", 0.3333, 0.1667, 0.4591], ["Ga", 0.5, 0.5, 0.4591], ["Ga", 0.6667, 0.8333, 0.4591], ["Ga", 0.5, 0.0, 0.4591], ["Ga", 0.6667, 0.3333, 0.4591], ["Ga", 0.8333, 0.6667, 0.4591], ["Ga", 0.8333, 0.1667, 0.4591], ["N", 0.1667, 0.6667, 0.4463], ["N", 0.3333, 1.0, 0.4463], ["N", 0.1667, 0.1667, 0.4463], ["N", 0.3333, 0.5, 0.4463], ["N", 0.5, 0.8333, 0.4463], ["N", 0.5, 0.3333, 0.4463], ["N", 0.6667, 0.6667, 0.4463], ["N", 0.8333, 1.0, 0.4463], ["N", 0.6667, 0.1667, 0.4463], ["N", 0.8333, 0.5, 0.4463], ["N", 0.0, 0.8333, 0.4463], ["N", 1.0, 0.3333, 0.4463], ["Ga", 0.1667, 0.6667, 0.407], ["Ga", 0.3333, 1.0, 0.407], ["Ga", 0.1667, 0.1667, 0.407], ["Ga", 0.3333, 0.5, 0.407], ["Ga", 0.5, 0.8333, 0.407], ["Ga", 0.5, 0.3333, 0.407], ["Ga", 0.6667, 0.6667, 0.407], ["Ga", 0.8333, 1.0, 0.407], ["Ga", 0.6667, 0.1667, 0.407], ["Ga", 0.8333, 0.5, 0.407], ["Ga", 0.0, 0.8333, 0.407], ["Ga", 1.0, 0.3333, 0.407], ["N", 0.0, 0.5, 0.3941], ["N", 0.1667, 0.8333, 0.3941], ["N", 0.0, 0.0, 0.3941], ["N", 0.1667, 0.3333, 0.3941], ["N", 0.3333, 0.6667, 0.3941], ["N", 0.3333, 0.1667, 0.3941], ["N", 0.5, 0.5, 0.3941], ["N", 0.6667, 0.8333, 0.3941], ["N", 0.5, 0.0, 0.3941], ["N", 0.6667, 0.3333, 0.3941], ["N", 0.8333, 0.6667, 0.3941], ["N", 0.8333, 0.1667, 0.3941], ["Ga", 0.0, 0.5, 0.3548], ["Ga", 0.1667, 0.8333, 0.3548], ["Ga", 0.0, 0.0, 0.3548], ["Ga", 0.1667, 0.3333, 0.3548], ["Ga", 0.3333, 0.6667, 0.3548], ["Ga", 0.3333, 0.1667, 0.3548], ["Ga", 0.5, 0.5, 0.3548], ["Ga", 0.6667, 0.8333, 0.3548], ["Ga", 0.5, 0.0, 0.3548], ["Ga", 0.6667, 0.3333, 0.3548], ["Ga", 0.8333, 0.6667, 0.3548], ["Ga", 0.8333, 0.1667, 0.3548], ["N", 0.1667, 0.6667, 0.342], ["N", 0.3333, 1.0, 0.342], ["N", 0.1667, 0.1667, 0.342], ["N", 0.3333, 0.5, 0.342], ["N", 0.5, 0.8333, 0.342], ["N", 0.5, 0.3333, 0.342], ["N", 0.6667, 0.6667, 0.342], ["N", 0.8333, 1.0, 0.342], ["N", 0.6667, 0.1667, 0.342], ["N", 0.8333, 0.5, 0.342], ["N", 0.0, 0.8333, 0.342], ["N", 1.0, 0.3333, 0.342], ["H", 0.3333, 1.0, 0.3215], ["H", 0.1667, 0.1667, 0.3215], ["H", 0.3333, 0.5, 0.3215], ["H", 0.5, 0.8333, 0.3215], ["H", 0.6667, 0.6667, 0.3215], ["H", 0.6667, 0.1667, 0.3215], ["H", 0.8333, 0.5, 0.3215], ["H", 0.0, 0.8333, 0.3215], ["H", 1.0, 0.3333, 0.3215], ["Ga", 0.0051, 0.5012, 0.9969], ["Ga", 0.166, 0.8426, 0.9989], ["Ga", 0.9984, 0.9983, 0.0084], ["Ga", 0.1591, 0.3249, 0.9976], ["Ga", 0.3281, 0.6639, 0.0089], ["Ga", 0.3354, 0.1655, 0.9966], ["Ga", 0.4977, 0.5088, 0.9958], ["Ga", 0.6667, 0.8342, 0.998], ["Ga", 0.4893, 0.9897, 0.0005], ["Ga", 0.6653, 0.3332, 0.0052], ["Ga", 0.8294, 0.6625, 0.9982], ["Ga", 0.8307, 0.1692, 0.9983], ["N", 0.1638, 0.6722, 0.0129], ["N", 0.3328, 0.0036, 0.0136], ["N", 0.1695, 0.1654, 0.0129], ["N", 0.3258, 0.4933, 0.0126], ["N", 0.5003, 0.8292, 0.0144], ["N", 0.4991, 0.3397, 0.011], ["N", 0.6645, 0.6674, 0.012], ["N", 0.8313, 0.0024, 0.0128], ["N", 0.6596, 0.1617, 0.0126], ["N", 0.8364, 0.4978, 0.0124], ["N", 0.9937, 0.8285, 0.014], ["N", 0.9983, 0.3328, 0.0124], ["Ga", 0.1634, 0.6673, 0.0525], ["Ga", 0.3331, 0.001, 0.0518], ["Ga", 0.1697, 0.1689, 0.0523], ["Ga", 0.3327, 0.4963, 0.0522], ["Ga", 0.5023, 0.8347, 0.0531], ["Ga", 0.4982, 0.3344, 0.0513], ["Ga", 0.6662, 0.6666, 0.0509], ["Ga", 0.8308, 0.0003, 0.0524], ["Ga", 0.6659, 0.1651, 0.0522], ["Ga", 0.8354, 0.5011, 0.0519], ["Ga", 0.999, 0.8304, 0.0528], ["Ga", 0.0001, 0.3336, 0.0511], ["N", 0.0, 0.5, 0.065], ["N", 0.1667, 0.8333, 0.065], ["N", 0.0, 0.0, 0.065], ["N", 0.1667, 0.3333, 0.065], ["N", 0.3333, 0.6667, 0.065], ["N", 0.3333, 0.1667, 0.065], ["N", 0.5, 0.5, 0.065], ["N", 0.6667, 0.8333, 0.065], ["N", 0.5, 0.0, 0.065], ["N", 0.6667, 0.3333, 0.065], ["N", 0.8333, 0.6667, 0.065], ["N", 0.8333, 0.1667, 0.065], ["Ga", 0.0, 0.5, 0.1043], ["Ga", 0.1667, 0.8333, 0.1043], ["Ga", 0.0, 0.0, 0.1043], ["Ga", 0.1667, 0.3333, 0.1043], ["Ga", 0.3333, 0.6667, 0.1043], ["Ga", 0.3333, 0.1667, 0.1043], ["Ga", 0.5, 0.5, 0.1043], ["Ga", 0.6667, 0.8333, 0.1043], ["Ga", 0.5, 0.0, 0.1043], ["Ga", 0.6667, 0.3333, 0.1043], ["Ga", 0.8333, 0.6667, 0.1043], ["Ga", 0.8333, 0.1667, 0.1043], ["N", 0.1667, 0.6667, 0.1172], ["N", 0.3333, 1.0, 0.1172], ["N", 0.1667, 0.1667, 0.1172], ["N", 0.3333, 0.5, 0.1172], ["N", 0.5, 0.8333, 0.1172], ["N", 0.5, 0.3333, 0.1172], ["N", 0.6667, 0.6667, 0.1172], ["N", 0.8333, 1.0, 0.1172], ["N", 0.6667, 0.1667, 0.1172], ["N", 0.8333, 0.5, 0.1172], ["N", 0.0, 0.8333, 0.1172], ["N", 1.0, 0.3333, 0.1172], ["Ga", 0.1667, 0.6667, 0.1565], ["Ga", 0.3333, 1.0, 0.1565], ["Ga", 0.1667, 0.1667, 0.1565], ["Ga", 0.3333, 0.5, 0.1565], ["Ga", 0.5, 0.8333, 0.1565], ["Ga", 0.5, 0.3333, 0.1565], ["Ga", 0.6667, 0.6667, 0.1565], ["Ga", 0.8333, 1.0, 0.1565], ["Ga", 0.6667, 0.1667, 0.1565], ["Ga", 0.8333, 0.5, 0.1565], ["Ga", 0.0, 0.8333, 0.1565], ["Ga", 1.0, 0.3333, 0.1565], ["N", 0.0, 0.5, 0.1693], ["N", 0.1667, 0.8333, 0.1693], ["N", 0.0, 0.0, 0.1693], ["N", 0.1667, 0.3333, 0.1693], ["N", 0.3333, 0.6667, 0.1693], ["N", 0.3333, 0.1667, 0.1693], ["N", 0.5, 0.5, 0.1693], ["N", 0.6667, 0.8333, 0.1693], ["N", 0.5, 0.0, 0.1693], ["N", 0.6667, 0.3333, 0.1693], ["N", 0.8333, 0.6667, 0.1693], ["N", 0.8333, 0.1667, 0.1693], ["Ga", 0.0, 0.5, 0.2086], ["Ga", 0.1667, 0.8333, 0.2086], ["Ga", 0.0, 0.0, 0.2086], ["Ga", 0.1667, 0.3333, 0.2086], ["Ga", 0.3333, 0.6667, 0.2086], ["Ga", 0.3333, 0.1667, 0.2086], ["Ga", 0.5, 0.5, 0.2086], ["Ga", 0.6667, 0.8333, 0.2086], ["Ga", 0.5, 0.0, 0.2086], ["Ga", 0.6667, 0.3333, 0.2086], ["Ga", 0.8333, 0.6667, 0.2086], ["Ga", 0.8333, 0.1667, 0.2086], ["N", 0.1667, 0.6667, 0.2215], ["N", 0.3333, 1.0, 0.2215], ["N", 0.1667, 0.1667, 0.2215], ["N", 0.3333, 0.5, 0.2215], ["N", 0.5, 0.8333, 0.2215], ["N", 0.5, 0.3333, 0.2215], ["N", 0.6667, 0.6667, 0.2215], ["N", 0.8333, 1.0, 0.2215], ["N", 0.6667, 0.1667, 0.2215], ["N", 0.8333, 0.5, 0.2215], ["N", 0.0, 0.8333, 0.2215], ["N", 1.0, 0.3333, 0.2215], ["H", 0.3333, 1.0, 0.242], ["H", 0.1667, 0.1667, 0.242], ["H", 0.3333, 0.5, 0.242], ["H", 0.5, 0.8333, 0.242], ["H", 0.6667, 0.6667, 0.242], ["H", 0.6667, 0.1667, 0.242], ["H", 0.8333, 0.5, 0.242], ["H", 0.0, 0.8333, 0.242], ["H", 1.0, 0.3333, 0.242], ["Ca", 0.0242, 0.6927, 0.9368], ["Ca", 0.1906, 0.753, 0.6762], ["O", 0.9169, 0.5403, 0.8994], ["Mg", 0.1559, 0.6759, 0.6201], ["O", 0.2949, 0.9733, 0.6924], ["Mg", 0.8447, 0.6754, 0.8908], ["Ca", 0.3267, 0.9202, 0.8152], ["Ca", 0.0754, 0.0167, 0.9435], ["O", 0.7995, 0.5027, 0.8094], ["Ca", 0.4126, 0.716, 0.9484], ["Ca", 0.4967, 0.8269, 0.6572], ["O", 0.0461, 0.9505, 0.6669], ["Ca", 0.5772, 0.3366, 0.7992], ["Ca", 0.3659, 0.5475, 0.6152], ["O", 0.8918, 0.9282, 0.7167], ["O", 0.6742, 0.3266, 0.6565], ["O", 0.6954, 0.9689, 0.8284], ["O", 0.9861, 0.006, 0.6048], ["O", 0.3839, 0.3222, 0.7745], ["Mg", 0.7007, 0.8465, 0.7997], ["O", 0.2207, 0.0207, 0.8412], ["O", 0.1945, 0.3507, 0.5994], ["Mg", 0.4589, 0.6152, 0.8905], ["Ca", 0.6678, 0.6712, 0.6341], ["Ca", 0.6217, 0.5598, 0.8485], ["O", 0.3731, 0.5877, 0.7527], ["O", 0.586, 0.6338, 0.7138], ["O", 0.6186, 0.8055, 0.5997], ["Ca", 0.9688, 0.9912, 0.7611], ["O", 0.5321, 0.5026, 0.6003], ["Mg", 0.6384, 0.1013, 0.84], ["Ca", 0.144, 0.9595, 0.8853], ["O", 0.3667, 0.8971, 0.7593], ["Mg", 0.4299, 0.7666, 0.7689], ["Mg", 0.6676, 0.289, 0.729], ["O", 0.3551, 0.2288, 0.6633], ["O", 0.9633, 0.2985, 0.908], ["O", 0.6611, 0.856, 0.9621], ["Mg", 0.8573, 0.4833, 0.772], ["Ca", 0.3277, 0.3393, 0.9343], ["Mg", 0.4584, 0.1735, 0.849], ["Ca", 0.66, 0.8732, 0.7209], ["O", 0.4458, 0.5085, 0.6531], ["O", 0.4617, 0.3422, 0.8376], ["O", 0.0051, 0.5438, 0.6566], ["O", 0.2082, 0.4596, 0.6961], ["Ca", 0.2504, 0.2357, 0.8169], ["Ca", 0.8372, 0.5079, 0.6227], ["Mg", 0.9933, 0.3223, 0.9464], ["O", 0.2592, 0.8869, 0.9121], ["Mg", 0.3466, 0.1942, 0.7449], ["O", 0.8978, 0.8837, 0.8044], ["Ca", 0.6961, 0.1791, 0.63], ["O", 0.8296, 0.646, 0.7591], ["Mg", 0.8165, 0.6779, 0.7972], ["O", 0.4939, 0.7837, 0.9102], ["Ca", 0.5609, 0.4618, 0.6853], ["O", 0.6807, 0.2674, 0.8608], ["O", 0.177, 0.1487, 0.9099], ["Mg", 0.4411, 0.9238, 0.8967], ["O", 0.2564, 0.4625, 0.8969], ["O", 0.1039, 0.7711, 0.8039], ["Mg", 0.1238, 0.4646, 0.6606], ["Mg", 0.4018, 0.9306, 0.7204], ["O", 0.643, 0.8866, 0.7654], ["Mg", 0.3861, 0.6033, 0.7128], ["Mg", 0.3634, 0.0125, 0.9424], ["O", 0.4606, 0.9576, 0.858], ["O", 0.0735, 0.2653, 0.6543], ["O", 0.8278, 0.6477, 0.9628], ["Ca", 0.9248, 0.0452, 0.6772], ["O", 0.4525, 0.6258, 0.8517], ["O", 0.2964, 0.7988, 0.5892], ["O", 0.6705, 0.3177, 0.6005], ["Ca", 0.0461, 0.5187, 0.722], ["O", 0.6978, 0.2989, 0.7664], ["Mg", 0.0325, 0.8573, 0.8281], ["O", 0.8254, 0.4471, 0.7128], ["Mg", 0.0007, 0.8633, 0.6294], ["O", 0.1563, 0.8821, 0.9645], ["Ca", 0.5526, 0.5382, 0.7556], ["O", 0.0477, 0.5124, 0.9616], ["Ca", 0.8776, 0.4948, 0.8496], ["Ca", 0.4831, 0.3121, 0.625], ["Ca", 0.936, 0.0994, 0.8246], ["Ca", 0.1407, 0.5877, 0.8092], ["Mg", 0.8317, 0.4765, 0.6756], ["Ca", 0.1245, 0.7948, 0.7593], ["Mg", 0.2241, 0.4468, 0.8517], ["O", 0.3431, 0.1212, 0.5997], ["Mg", 0.0416, 0.2058, 0.6174], ["Mg", 0.6437, 0.019, 0.9459], ["O", 0.5612, 0.0902, 0.9201], ["O", 0.1697, 0.0197, 0.7436], ["Mg", 0.3494, 0.9612, 0.6141], ["O", 0.6349, 0.5991, 0.8954], ["O", 0.8467, 0.1536, 0.6022], ["O", 0.523, 0.123, 0.8123], ["O", 0.473, 0.541, 0.9608], ["Ca", 0.8325, 0.6855, 0.7143], ["O", 0.9415, 0.8306, 0.9164], ["O", 0.4859, 0.0156, 0.6422], ["Mg", 0.428, 0.5889, 0.8119], ["O", 0.5988, 0.0871, 0.7198], ["Mg", 0.1066, 0.937, 0.7075], ["O", 0.0445, 0.1759, 0.7864], ["O", 0.4234, 0.7882, 0.7005], ["O", 0.3471, 0.1715, 0.9604], ["Mg", 0.7867, 0.9608, 0.6137], ["Mg", 0.2393, 0.0307, 0.6589], ["Ca", 0.7463, 0.2878, 0.903], ["O", 0.3975, 0.7525, 0.8081], ["O", 0.1339, 0.2795, 0.9621], ["Mg", 0.1013, 0.2514, 0.8914], ["Mg", 0.0703, 0.4905, 0.892], ["O", 0.8133, 0.1778, 0.9625], ["O", 0.0172, 0.5316, 0.5985], ["O", 0.0675, 0.7358, 0.7142], ["O", 0.6171, 0.6386, 0.8021], ["O", 0.2803, 0.6475, 0.643], ["O", 0.8561, 0.7049, 0.6047], ["O", 0.0902, 0.5168, 0.8532], ["O", 0.052, 0.521, 0.7661], ["O", 0.4568, 0.935, 0.9658], ["Mg", 0.2678, 0.3428, 0.6692], ["Ca", 0.7044, 0.7084, 0.936], ["Mg", 0.5037, 0.82, 0.8426], ["Ca", 0.6011, 0.0722, 0.7709], ["O", 0.2411, 0.4451, 0.8119], ["Ca", 0.1876, 0.3852, 0.7694], ["O", 0.7357, 0.9191, 0.6511], ["O", 0.8916, 0.7171, 0.8535], ["O", 0.7728, 0.6104, 0.6649], ["Ca", 0.5069, 0.1563, 0.6827], ["O", 0.1053, 0.2355, 0.8531], ["O", 0.1738, 0.8555, 0.6335], ["O", 0.4987, 0.2991, 0.7194]]}, "definitions": "The barrier for holes is the channel's valence edge less the insulator's, and that for electrons is the insulator's conduction edge less the channel's. By our own rule, the glass's valence edge passes over one filled level for every 20 anions, which in oxides usually puts it 0.2 to 0.7 eV under the highest, and with nitrogen can put it further. Its conduction edge passes over up to as many empty levels that are spread over fewer than ten atoms.", "run_times": ["r²SCAN and HSE06 on the channel's crystal (4 atoms): 11 s on 16 vCPUs (Intel Xeon).", "melt, quench and vibrations of the glass with PET-MAD, 6 runs (120 atoms): 2,224 to 3,639 s each on 4 vCPUs (AMD EPYC).", "r²SCAN relaxation of the glass in the DFT code, 6 runs (120 atoms): 100 to 439 s each on 16 vCPUs (AMD EPYC, Intel Xeon).", "levels of the glass in the DFT code, once with HSE06 and twice with dielectric-dependent PBE0, 6 runs (120 atoms): 294 to 620 s each on 16 vCPUs (AMD EPYC).", "melt and quench of the insulator on the channel with PET-MAD, 10 runs (305 atoms): 1,133 to 4,837 s each on 16 vCPUs (AMD EPYC, Intel Xeon).", "r²SCAN relaxation of the stack in the DFT code, 10 runs (395 atoms): 416 to 1,172 s each on 16 vCPUs (AMD EPYC, Intel Xeon)."]}